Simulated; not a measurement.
{"formula": "K3ErSi3O8(OH)2", "space_group": "Pnma", "property": "self-trapping of a carrier as a small polaron", "of": {"carrier": "electron"}, "method": {"name": "r²SCAN supercell at one k-point, searched from several distortions in PBEsol, with the carrier's self-interaction avoided by taking its energy from an orbital of the distorted, neutral cell and its forces from a run with a twentieth of it", "program": "VASP 6.6.1, with our DFT code for the permittivities", "known_error": "In 34 cases in oxides and halides, of which only three were free holes, it agreed with measurement on whether a carrier traps itself."}, "notes": ["A starting distortion around a single atom was calculated for K, and for no other element. The 4f shell of Er is frozen, so the electron can't go into it here. If it does in the real crystal, it is trapped more deeply.", "Only a few of the crystal's bonds and sites were distorted, so a trap elsewhere isn't ruled out.", "The remaining notes are on the crystal's structure and ground state.", "Er is calculated as trivalent, with its 4f electrons held in the core, so their moment and levels are left out. Its PAW file is pslibrary's, regenerated with an added f projector that was set by agreement with VASP.", "The gap in r²SCAN is usually too narrow, but the 4f levels that are left out, above all Pr's and Tb's, can really lie inside a wide gap, and make the real one narrower still."], "structure": {"cell": {"a": 13.141, "b": 13.466, "c": 5.846}, "sites": [["K", "4c", 0.1273, 0.25, 0.0815], ["K", "8d", 0.1379, 0.0151, 0.4135], ["Er", "4c", 0.4596, 0.25, 0.9135], ["H", "8d", 0.0713, 0.0619, 0.8859], ["Si", "4c", 0.2474, 0.25, 0.5853], ["Si", "8d", 0.0986, 0.6035, 0.9126], ["O", "4c", 0.1261, 0.25, 0.5756], ["O", "4c", 0.2962, 0.25, 0.8351], ["O", "8d", 0.0313, 0.6307, 0.1354], ["O", "8d", 0.0429, 0.6305, 0.6765], ["O", "8d", 0.1305, 0.0166, 0.9133], ["O", "8d", 0.2128, 0.6532, 0.9336]], "relaxed_in": "r²SCAN", "starting_structure": "a calculated one from the Materials Project"}, "values": {"trapping_energy_eV": 0.0}, "ground_state": {"method": "r²SCAN", "program": "our DFT code", "energy_above_hull_meV_per_atom": 0, "magnetic_order_without_4f_moments": "none"}, "notes_on_the_results": {"notes": ["The supercell has 152 atoms, and its images lie 11.7 Å apart. In that cell, at one mean-value k-point, away from Γ, VASP relaxed three starting distortions with PBEsol, in which none bound the electron, and then the likeliest of them with r²SCAN. In r²SCAN, at that k-point, the undistorted cell's lowest empty orbital is 56% on K, 31% on O and 7% on Er, counting only what lies within spheres about the atoms, which would miss much of it if it is s-like.", "No self-trapped electron was found. From the likeliest starting structure it spread too far to count as localised in both functionals, even when the forces that it exerts on the atoms were artificially increased. So the trapping energy is given as 0. A large polaron, wider than the cell, isn't ruled out."]}, "run_times": {"this_property": ["Our DFT code, r²SCAN single point (76 atoms, 8 k-points): 34 s on 4 vCPUs (AMD EPYC).", "Our DFT code, r²SCAN DFPT Γ-point phonons, permittivity and Born charges with their ground state (76 atoms, 8 k-points): 67 min on 16 vCPUs (AMD EPYC).", "pydefect, finite-size charge corrections, 2 runs: 4 s each on 4 vCPUs (AMD EPYC)."]}}